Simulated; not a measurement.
{"formula": "ZrGa6Al", "space_group": "Cmmm", "property": "orbital make-up of the electronic states", "method": {"name": "r²SCAN, with Löwdin's projections of the states", "program": "our DFT code", "known_error": "In our tests on 61 crystals, our DFT code and VASP agreed within 0.05 eV on a centre and 1 point on a share nine times in ten, but another choice of orbitals often changes a share by 10 to 60% of itself, and typically moves a centre by 0.1 eV, or by 0.3 for an early metal's d and 0.7 for a metal's p."}, "notes": ["Our DFT code projects the states on free atoms' orbitals, made orthogonal by Löwdin's method, and our own script averages over energy, so counts and shares are approximate.", "A shell's centre is the mean energy of the middle 80% of its filled states, over all its element's atoms, and its marks are the means around their 10% and 90% points. Its count includes its share of the bonds, so a formally empty shell has one too.", "Energies are from the Fermi level, and states are counted down to −17 eV. A shell may have gaps between its marks, so its centre is a mean and needn't be a level. Weight in a distant band can pull a mark far out, and the centre too.", "Densities of states are of both spins, and are converged to about 5%, except beside narrow peaks and in dips. Those at the Fermi level are averaged over about 0.1 eV, so beside a steep edge they take in its tail.", "The rest of the states lies in shells that aren't named, such as most elements' outer s, or in no orbital, as between the atoms. Most metals' empty p shells aren't projected on, so their neighbours' counts and shares take in part of that weight."], "structure": {"cell": {"a": 5.941, "b": 9.49, "c": 4.991}, "sites": [["Zr", "2a", 0, 0, 0], ["Ga", "4e", 0.25, 0.25, 0], ["Ga", "4h", 0.29, 0, 0.5], ["Ga", "4j", 0, 0.2062, 0.5], ["Al", "2b", 0.5, 0, 0]], "relaxed_in": "r²SCAN", "starting_structure": "a calculated one from the Alexandria database"}, "values": {"filled_shells": {"Zr 4d": {"electrons_per_atom": 3.3, "centre_eV": -2.31, "lower_mark_eV": -6.3, "upper_mark_eV": -0.3}, "Ga 4s": {"electrons_per_atom": 1.1, "centre_eV": -5.98, "lower_mark_eV": -10.1, "upper_mark_eV": -1.5}, "Ga 4p": {"electrons_per_atom": 1.9, "centre_eV": -4.02, "lower_mark_eV": -9.0, "upper_mark_eV": -0.8}, "Al 3p": {"electrons_per_atom": 1.9, "centre_eV": -4.33, "lower_mark_eV": -9.2, "upper_mark_eV": -1.0}}, "states_at_the_fermi_level_per_eV_per_atom": 0.34, "mean_states_per_eV_per_atom_in_ranges_from_the_fermi_level": {"−1.5 to 0 eV": 0.39, "−0.3 to 0 eV": 0.38, "0 to 0.3 eV": 0.36, "0 to 1.5 eV": 0.4}, "shares_at_the_fermi_level_percent": {"Ga 4p": 42, "Zr 4d": 29, "Ga 4s": 17, "Al 3p": 6, "the rest": 6}, "states_at_the_fermi_level_per_eV_per_atom_of_its_element": {"Zr 4d": 0.78, "Ga 4s": 0.079, "Ga 4p": 0.19, "Al 3p": 0.17}}, "ground_state": {"method": "r²SCAN", "program": "our DFT code", "energy_above_hull_meV_per_atom": 146, "magnetic_order": "none"}, "notes_on_the_results": {"notes": ["Within 1.5 eV of the Fermi level the density of states, per eV and atom and averaged over about 0.1 eV, is highest (0.49) at the lower end of that range. Within 1.5 eV of the Fermi level it is lowest (0.33) at −0.70 eV."]}, "run_times": {"this_property": ["Our DFT code, r²SCAN single point with density of states (8 atoms, 7×7×7 k-mesh, 13×13×13 k-mesh for the density of states): 24 s on 16 vCPUs (Intel Xeon)."]}}